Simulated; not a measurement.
{"formula": "As2S5", "space_group": "C2/c", "property": "electric field gradients and quadrupole couplings", "method": {"name": "r²SCAN+rVV10", "program": "dft", "known_error": "In our tests on 74 crystals, 83 quadrupole couplings of various elements lay typically 10% from the measured ones, and within 25% four times in five, though small ones can be far off."}, "notes": ["The gradients are for atoms at rest. Vzz is the tensor's principal value of largest size. A coupling is the size of eQVzz/h, for the isotope's tabulated quadrupole moment Q (Stone, IAEA, INDC(NDS)-0833, 2021). A site's number counts its element's sites in the structure's order.", "The remaining notes are on the crystal's structure and ground state.", "The gap in r²SCAN+rVV10 is typically 20 to 30% too narrow, by our tests."], "structure": {"cell": {"a": 14.224, "b": 8.616, "c": 6.201, "beta": 112.05}, "sites": [["As", "8f", 0.1263, 0.0888, 0.2716], ["S", "4e", 0, 0.9137, 0.25], ["S", "8f", 0.0399, 0.4197, 0.4195], ["S", "8f", 0.223, 0.077, 0.665]], "relaxed_in": "r²SCAN+rVV10", "starting_structure": "a calculated one from the Open Quantum Materials Database"}, "values": {"sites": {"As": {"Vzz_1e21_V_per_m2": -16.7, "asymmetry": 0.17, "Vzz_axis": "at 55° to its shortest bond (to S)", "isotope": "75As", "quadrupole_coupling_size_MHz": 126, "highest_NQR_line_MHz": 63.1}, "S1": {"Vzz_1e21_V_per_m2": -16.9, "asymmetry": 0.53, "isotope": "33S", "quadrupole_coupling_size_MHz": 28.3, "highest_NQR_line_MHz": 14.8}, "S2": {"Vzz_1e21_V_per_m2": -24.6, "asymmetry": 0.56, "isotope": "33S", "quadrupole_coupling_size_MHz": 41.3, "highest_NQR_line_MHz": 21.7}, "S3": {"Vzz_1e21_V_per_m2": -18.9, "asymmetry": 0.44, "isotope": "33S", "quadrupole_coupling_size_MHz": 31.7, "highest_NQR_line_MHz": 16.4}}}, "ground_state": {"method": "r²SCAN+rVV10", "program": "dft", "energy_above_hull_meV_per_atom": 67, "magnetic_order": "none"}, "notes_on_the_results": {"notes": ["By Löwdin's projections, As's p orbital along the axis of Vzz holds 1.09 electrons, and the two across it 0.81 each on average. These counts move charge from anions to cations, so they compare only between sites with like neighbours, and to about 0.03 electron. In our tests such counts followed large changes of a gradient, but not always those of about 10%."]}, "run_times": {"this_property": ["r²SCAN+rVV10 single point with electric field gradients (14 atoms, 126 k-points): 9 s on 16 vCPUs (AMD EPYC).", "r²SCAN+rVV10 single point (14 atoms, 126 k-points): 13 s on 16 vCPUs (AMD EPYC).", "Together these used 5.9 vCPU-minutes."]}}